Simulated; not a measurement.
{"formula": "Rb2KVS4", "space_group": "Pmmn", "property": "effective masses", "method": {"name": "r²SCAN+rVV10 without spin–orbit coupling or phonons, as the bare bands' conductivity masses, averaged over each edge's carriers at 300 K", "program": "The DFT code and BoltzTraP2 26.3.1", "known_error": "In our tests against HSE06 with spin–orbit coupling, r²SCAN's mean masses were 8% off for the electrons of 12 semiconductors and 13% off for the holes of nine, which were mostly too light."}, "notes": ["A carrier's mass is the harmonic mean over directions.", "The distance to the next band is the least at one k-point, among the states within 0.1 eV of the edge.", "The remaining notes are on the crystal's structure and ground state.", "The gap in r²SCAN+rVV10 is typically 20 to 30% too narrow, by our tests."], "structure": {"origin_choice": 2, "cell": {"a": 6.718, "b": 10.203, "c": 6.993}, "sites": [["Rb", "4e", 0.25, 0.0032, 0.1886], ["K", "2a", 0.25, 0.25, 0.6169], ["V", "2b", 0.25, 0.75, 0.8126], ["S", "4e", 0.25, 0.5727, 0.6455], ["S", "4f", 0.4971, 0.25, 0.0017]], "relaxed_in": "r²SCAN+rVV10", "starting_structure": "a calculated one from the Alexandria database"}, "values": {"electron_mass_mₑ": 1.8, "electron_masses_by_direction_mₑ": {"along a": 1.1, "along b": 2.3, "along c": 2.5}, "electron_density_of_states_mass_mₑ": 1.8, "effective_density_of_conduction_states_at_300_K_per_cm3": 5.9e+19, "conduction_bottom_at": "Γ", "distance_to_the_next_conduction_band_eV": 0.12, "hole_mass_mₑ": 1.3, "hole_masses_by_direction_mₑ": {"along a": 0.53, "along b": 2.9, "along c": 12}, "hole_density_of_states_mass_mₑ": 2.4, "effective_density_of_valence_states_at_300_K_per_cm3": 9.3e+19, "valence_top_at": "Γ", "distance_to_the_next_valence_band_eV": 0.0}, "ground_state": {"method": "r²SCAN+rVV10", "program": "dft", "energy_above_hull_meV_per_atom": 56, "magnetic_order": "none"}, "run_times": {"this_property": ["r²SCAN+rVV10 single point with band energies, 5 runs (16 atoms, 24 k-points): from 8 s (bands at 30 k-points) to 29 s (bands at 320 k-points) on 16 vCPUs (Intel Xeon), summing to 91 s.", "BoltzTraP2, band interpolation and Boltzmann transport (16 atoms, 8 bands, 391 irreducible k-points): 3 s on 4 vCPUs (AMD EPYC).", "Together these used 24 vCPU-minutes."]}}